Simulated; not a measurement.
{"formula": "Yb2O3", "space_group": "Ia-3", "property": "a calculation that gave no result", "of": {"calculation": "harmonic phonons", "settings": {"functional": "r2SCAN", "listed": true}}, "method": {"name": "harmonic phonons, for the crystal as relaxed in r²SCAN", "program": "dft"}, "notes": ["The remaining notes are on the crystal's structure and ground state.", "r²SCAN binds trivalent Yb too weakly, by about 0.6 eV for each Yb atom beyond its usual error, and divalent YbCl₂ by 0.4, in our tests against measurement. It also puts Yb's filled 4f levels too high, which narrows the gap of a compound of divalent Yb or closes it.", "Beside the open 4f shell of trivalent Ce, Eu or Yb, the gap in r²SCAN usually opens at the 4f levels, and was 4 to 8 times too narrow in our tests on five oxides.", "With spin–orbit coupling a gap in r²SCAN is usually too narrow, so it needn't be nearer the real one than the gap without.", "r²SCAN can choose the wrong magnetic order, or give one to a crystal that really has none."], "caution": "The crystal's structure or ground state is in some doubt; see the notes after the results.", "structure": {"cell": {"a": 10.407}, "sites": [["Yb", "8a", 0, 0, 0], ["Yb", "24d", 0.2825, 0, 0.25], ["O", "48e", 0.098, 0.1402, 0.6307]], "relaxed_in": "r²SCAN", "starting_structure": "a measured one from the Crystallography Open Database"}, "ground_state": {"method": "r²SCAN", "program": "dft", "energy_above_hull_meV_per_atom": 0, "magnetic_order": "ferrimagnetic", "kind_of_order_is_decided_in_this_method": false}, "notes_on_the_results": {"notes": ["No spectrum is given, since one of its calculations didn't finish.", "The remaining notes are on the crystal's structure and ground state.", "Only estimates put some other structures of this formula higher, so one may still be lower. They rest partly on a stored DFT result in the DFT code's r²SCAN+rVV10, shifted by a fit to the scale of the DFT code's r²SCAN, and partly on a structure that a learned potential relaxed, and DFT didn't.", "The magnetic order is undecided, since the lowest states are too close to rank with confidence.", "The gap depends on the order: in r²SCAN and on the same k-points, another state, with opposed spins and no net moment, has a gap that is 0.11 eV wider.", "The ground state's band edges weren't searched for again with spin–orbit coupling, so its gap with that may be too wide."]}, "run_times": {"this_calculation": ["r²SCAN single point, 3 runs (40 atoms, 128 k-points, spin-polarised): 6.5 to 85 min each on 16 vCPUs (Intel Xeon), summing to 2.6 h.", "r²SCAN single point, with its SCF unconverged, 12 runs (40 atoms, 128 k-points, spin-polarised): 67 min to 2.9 h each on 16 vCPUs, summing to 24 h.", "r²SCAN single point, with its SCF unconverged, 7 runs (80 atoms, 64 k-points, spin-polarised): 2.7 to 5.0 h each on 32 vCPUs (Intel Xeon), summing to 27 h.", "r²SCAN single point, unfinished (80 atoms, 64 k-points, spin-polarised): 5.0 h on 32 vCPUs (Intel Xeon).", "Together these used 1450 vCPU-hours."]}}